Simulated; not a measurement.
{"formula": "Fe2Rh6Pt", "space_group": "C2/m", "property": "band gap", "method": {"name": "HSE06, without phonons or spin–orbit coupling", "program": "dft", "known_error": "In our tests HSE06 closed several narrow gaps, of up to 0.3 eV, and an optical one of 0.75 eV. A zero can also be false where the real crystal has a lower symmetry."}, "notes": ["The remaining notes are on the crystal's structure and ground state.", "r²SCAN puts the magnetic metals Cr, Fe and Co too low in energy beside many of their compounds, so one that has been made can seem unstable, most of all where that element is among its competing phases.", "r²SCAN can give a metal moments that are too large, or that the real one lacks, and can choose the wrong order."], "structure": {"cell": {"a": 8.44, "b": 3.805, "c": 8.046, "beta": 107.94}, "sites": [["Fe", "4i", 0.3324, 0, 0.7758], ["Rh", "4i", -0.0001, 0, 0.667], ["Rh", "4i", 0.3326, 0, 0.446], ["Rh", "4i", 0.3342, 0, 0.1146], ["Pt", "2a", 0, 0, 0]], "relaxed_in": "r²SCAN", "starting_structure": "a calculated one from the Alexandria database"}, "values": {"band_gap_eV": 0.0}, "ground_state": {"method": "r²SCAN", "program": "dft", "energy_above_hull_meV_per_atom": 45, "band_gap_eV": 0.0, "band_gap_with_spin_orbit_eV": 0.0, "magnetic_order": "antiferromagnetic"}, "run_times": {"this_property": ["HSE06 single point with band energies (9 atoms, 144 k-points, bands at 14 k-points, spin-polarised): 1.9 min on 16 vCPUs (AMD EPYC).", "HSE06 single point (9 atoms, 144 k-points, spin-polarised): 81 s on 16 vCPUs (AMD EPYC).", "Together these used 53 vCPU-minutes."]}}